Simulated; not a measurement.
{"formula": "BaRh2Ge4S6", "space_group": "Pbca", "property": "point defect", "of": {"defect": "N on S's site", "site": ["S", "8c", 0.0119, 0.1135, 0.9625]}, "method": {"name": "r²SCAN supercell at one k-point, searched from several starting structures in PBEsol, corrected for its size, and set against HSE06's band edges", "program": "VASP 6.6.1, with our DFT code for the band edges and the permittivity, and pydefect 0.10.1 for the correction", "known_error": "Twenty-four acceptors' levels were 0.26 eV from measured ones on average, and mostly too deep, and localised holes were up to 0.8 eV too deep; formation energies were 0.5 eV off for Schottky and Frenkel pairs, nearly all in halides, and a like calculation of neutral oxygen vacancies was 0.8 eV off."}, "notes": ["Charges from +1 to −1 were calculated, in a supercell of 104 atoms whose images lie 8.4 Å apart. There, at one mean-value k-point, away from Γ, VASP relaxed twelve defect structures with PBEsol, and then, with r²SCAN, the best at each charge that the defect held. A relaxation stops, often at its first step in the second functional, once it is predicted to gain under 4 meV more in the first or 8 meV in the second, and that gain is counted. One that runs out of steps may have up to 50 meV left. The size correction (after Kumagai and Oba) uses a static permittivity of 16.2 to 18.6 by axis. Of three sites it is on the one that is lowest at a charge of −1, by 1.68 and 1.70 eV in PBEsol. Its other charges were started only there, and on another site its levels may differ.", "N₂ is taken as no richer than at 1000 K and 1 bar, and all else is at 0 K.", "Only the nearest neighbours are listed, so longer bonds may be left out.", "The remaining notes are on the crystal's structure and ground state.", "The gap in r²SCAN is typically 20 to 30% too narrow, by our tests."], "values": {"host_band_gap_eV": 2.06, "stable_charges": [0, -1], "further_charges_may_be_stable": true, "transition_levels": [{"charges": "0/-1", "above_valence_band_eV": 0.17, "below_conduction_band_eV": 1.89}], "formation_energy_with_fermi_level_at_valence_band_top_eV": {"+1": 2.88, "0": 2.66, "-1": 2.84}, "formation_energy_with_fermi_level_in_mid_gap_eV": 1.81, "growth_for_these_energies": {"favours_the_defect": "most", "chemical_potentials_from_elements_at_0_K_eV": {"N": -1.03, "S": -0.68}, "in_equilibrium_with": ["the phases into which the crystal would decompose, in its place", "elemental Ge", "N₂ gas at 1000 K and 1 bar", "solid BaGeS₃ from the Materials Project", "solid Ba₂GeS₄ (structure by analogy)"]}, "unpaired_electrons": {"0": 1, "-1": 0}}, "structure": {"cell": {"a": 5.93, "b": 29.333, "c": 5.989}, "sites": [["Ba", "4a", 0, 0, 0], ["Rh", "8c", 0.0126, 0.2005, 0.4953], ["Ge", "8c", 0.0815, 0.6234, 0.9187], ["Ge", "8c", 0.1101, 0.6841, 0.3799], ["S", "8c", 0.0041, 0.5516, 0.0044], ["S", "8c", 0.0119, 0.1135, 0.9625], ["S", "8c", 0.1258, 0.2233, 0.8813]], "relaxed_in": "r²SCAN", "starting_structure": "a measured one from the Crystallography Open Database"}, "ground_state": {"method": "r²SCAN", "program": "our DFT code", "energy_above_hull_meV_per_atom": 13, "magnetic_order": "none"}, "notes_on_the_results": {"notes": ["Aligned by the mean electrostatic potential, HSE06's valence-band top lies 0.27 eV below r²SCAN's, and its conduction-band bottom 0.20 eV above r²SCAN's, whose gap is 1.59 eV with the supercell's settings. Unless it is said below, a deep level stays put while those edges move, so its depth changes by that edge's shift.", "At the level (0/−1) the hole is localised on and around one Rh (one with 3 Ge and 3 S neighbours), though it is at the point of spreading. Its energy is taken from the orbital that it empties, in the distorted cell with that orbital filled, since r²SCAN would spread it out, and moves with the valence-band top from r²SCAN to HSE06. In our tests holes that spread this far over their neighbours came out 0.2 to 0.3 eV too deep in a cell of the usual size. So this acceptor may really be shallow. It isn't known whether the defect can turn positive, since no starting structure put a second hole into the first one's distortion.", "At a charge of −1, it has 3 Ge at 1.93 to 2.00 Å, where S had 3 Ge at 2.37 to 2.44 Å, and lies 0.3 Å off the site. At a charge of 0 the defect has the localised hole. 26% of its orbital is on one Rh, with 18% on another Rh, 13% on one S and 10% on one Ge nearby. The first Rh's 3 bonds to Ge, of 2.36 to 2.51 Å, lengthen by between 0.01 and 0.06 Å, and its 3 bonds to S, of 2.44 to 2.56 Å, change by between −0.01 and +0.02 Å.", "At a charge of +1 it or the atoms near it can rearrange, but the best such structure that was found misses being stable by 0.22 eV where it comes nearest: it has 1 S at 1.81 Å and 2 Ge at 1.91 to 2.01 Å, where S had 3 Ge at 2.37 to 2.44 Å (of which 1 Ge is now 3.55 Å away), and lies 1.0 Å off the site, and one S atom has moved 0.7 Å towards the defect's site.", "These energies put the crystal 13 meV per atom above its competing phases of other formulas, which is within the functional's error, so it is taken as level with them, which narrows the chemical potentials' range or fixes them.", "The following capture's numbers are only for information, and aren't settled, since the carrier is loosely trapped, and in GaN such a one's emission came out 0.8 eV too low. At a charge of 0 the defect can capture an electron from the conduction-band bottom, which frees 1.89 eV. The atoms then move, by 3.4 amu^½ Å in mass-weighted distance, and give 0.41 eV to phonons, so the emission peaks at 1.48 eV. By the forces that set off that motion, the phonons' mean energy is 34 meV, and so the Huang–Rhys factor is 12. That makes the band 0.28 eV wide at half its height in the cold, and 0.37 eV at 300 K. The two states' parabolas cross 1.3 eV up, which is the classical barrier to capture without light. Any error in HSE06's gap passes into these energies."]}, "run_times": {"this_property": ["Our DFT code, r²SCAN single point (52 atoms, 18 k-points): 15 s on 16 vCPUs (AMD EPYC).", "Our DFT code, HSE06 single point with band energies (52 atoms, 9 k-points, bands at 2 k-points): 5.7 min on 32 vCPUs (AMD EPYC).", "Our DFT code, r²SCAN single point with band energies (52 atoms, 25 k-points, bands at 4 k-points): 20 s on 16 vCPUs (AMD EPYC).", "Our DFT code, r²SCAN DFPT Γ-point phonons, permittivity and Born charges with their ground state (52 atoms, 25 k-points, further k-points of its own for the field's response): 12 min on 16 vCPUs (AMD EPYC).", "pydefect, finite-size charge corrections, 34 runs: 3 to 10 s each on 4 vCPUs (AMD EPYC), summing to 2.7 min.", "Its runs, timed or not, include those on the perfect crystal, and any on an element, but not those behind its hull of competing phases."]}}